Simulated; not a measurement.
{"formula": "AlSb", "space_group": "F-43m", "property": "a dopant's or impurity's charge states, levels and formation energy", "of": {"defect": "Bi on Sb's site"}, "series": ["Guests on Sb's site in AlSb (F-43m)", "Bi on Sb's site in different crystals"], "results": {"r²SCAN+rVV10": {"method": {"name": "r²SCAN+rVV10 supercell at one k-point, searched from several starting structures in PBEsol, corrected for its size, and set against HSE06's band edges, with the energies of the states that are stable or nearly so from a larger supercell of 128 atoms at four k-points", "program": "VASP 6.6.1 for the supercells and the alignment of the band edges, and our DFT code for the host's permittivities, gap in HSE06 and competing phases, with our own scripts for the search, the relaxations and the size correction", "known_error": "As it's run here, against 16 measured levels of s and p elements on a site (12 in Si or Ge), this method was 0.09 eV off on average, or 7% of the gap (34% at worst), where guessing mid-gap is 31% off. That passed our mark. It gave no value for 2 more. The tests of the method as it's run here weren't blind: the calculation, and our rules for which values count, were refined after results on those cases had been seen, though nothing was fitted to them. Formation energies were checked only for 8 interstitial 3d metals in Si, and were 0.43 eV (16%) from measured ones on average, and mostly too low.", "formation_energies": "They are VASP's, all lowered by 0.05 eV, which is our DFT code's difference from it on single points at a charge of 0, each with its own elements. That is because VASP's PAW files here are lighter."}, "values": {"host_band_gap_in_HSE06_eV": 1.76, "stable_charges": [0], "transition_levels": [], "formation_energy_with_fermi_level_at_valence_band_top_eV": {"0": 0.07}, "formation_energy_with_fermi_level_in_mid_gap_eV": 0.07, "growth_for_these_energies": {"favours_the_defect": "most", "chemical_potentials_from_elements_at_0_K_eV": {"Bi": 0.0, "Sb": -0.48}, "in_equilibrium_with": ["elemental Al", "elemental Bi"]}}, "bader_charges": {"method": "Bader's partition of r²SCAN+rVV10's density in our DFT code, on VASP's structures and spins, in units of e. They are usually much smaller than formal charges.", "by_the_cell's_charge": {"0": {"guest": -1.68, "atom_that_it_replaces": -1.84, "nearest_neighbours": [{"element": "Al", "count": 4, "mean_charge": 1.81, "in_the_perfect_crystal": 1.84}]}}}, "second_code": {"method": "Our DFT code repeated the stable states in r²SCAN+rVV10 as single points on VASP's structures and spins, with its own PAW files and its own energies of the elements. It then searched each for a lower electronic state, with the spin free and the atoms held. The structures, the band edges, any change in a larger supercell and any hydrogen-like estimate are taken from the first calculation, so those aren't checked.", "formation_energy_from_the_elements_in_mid_gap": {"VASP_eV": 0.6, "dft_eV": 0.55, "difference_as_percent": -7.9}, "search_by_charge": {"0": "It found no state more than 0.05 eV lower."}}}, "HSE06": {"method": {"name": "HSE06 supercell at one k-point, with the atoms relaxed from where r²SCAN+rVV10 left them after a search in PBEsol, and corrected for its size, with r²SCAN+rVV10's changes of energy in a larger supercell of 128 atoms at four k-points", "program": "Our DFT code, after the semilocal runs in VASP 6.6.1, with our own scripts for the search, the relaxations and the size correction", "known_error": "As it's run here, against 18 measured levels of s and p elements on a site (13 in Si or Ge), this method was 0.08 eV off on average, or 9% of the gap (36% at worst), and mostly too high, where guessing mid-gap is 32% off. That passed our mark. The tests of the method as it's run here weren't blind: the calculation, and our rules for which values count, were refined after results on those cases had been seen, though nothing was fitted to them."}, "values": {"host_band_gap_eV": 1.76, "stable_charges": [0], "transition_levels": []}}, "DD-RSH-CAM": {"method": {"name": "DD-RSH-CAM supercell at one k-point, with the atoms relaxed from where r²SCAN+rVV10 left them after a search in PBEsol, and corrected for its size, with r²SCAN+rVV10's changes of energy in a larger supercell of 128 atoms at four k-points", "program": "Our DFT code, after the semilocal runs in VASP 6.6.1, with our own scripts for the search, the relaxations and the size correction", "known_error": "As it's run here, against 16 measured levels of s and p elements on a site (13 in Si or Ge), this method was 0.10 eV off on average, or 10% of the gap (42% at worst), and mostly too high, where guessing mid-gap is 31% off. That passed our mark. It gave no value for 2 more. The tests of the method as it's run here weren't blind: the calculation, and our rules for which values count, were refined after results on those cases had been seen, though nothing was fitted to them."}, "values": {"host_band_gap_eV": 1.79, "stable_charges": [0], "transition_levels": []}}}, "agreement": "The functionals r²SCAN+rVV10, HSE06 and DD-RSH-CAM agree that this defect stays neutral, with no donor or acceptor level. These results aren't independent: the hybrids start from r²SCAN+rVV10's structures and spins, or from each other's, and try no other charge, and r²SCAN+rVV10 takes HSE06's band edges.", "formation_energy_from_the_elements_in_mid_gap": {"about": "The guest comes from its element at 0 K, and any atom that it replaces returns to its own, so no compound limits their chemical potentials. The Fermi level is in the middle of HSE06's gap, and each method has its own lowest charge there. The elements have r²SCAN's structures and magnetic orders in each method, but for weak moments and moves worth under 0.05 eV, and any change that r²SCAN found in a larger supercell is added in each. Unless it's noted otherwise, the r²SCAN and rev-vdW-DF2 values are VASP's, shifted by our DFT code's difference from it on single points in r²SCAN. The HSE06 value comes from the same code and supercells as its levels, with no dispersion forces. The rev-vdW-DF2 value comes from single points in VASP on r²SCAN's structures and spins, at each charge within 0.5 eV of the lowest in r²SCAN. HSE06's and rev-vdW-DF2's formation energies haven't been checked against measurements.", "r²SCAN+rVV10": {"program": "VASP, shifted towards our DFT code", "charge": 0, "energy_eV": 0.55}, "HSE06": {"program": "our DFT code", "charge": 0, "energy_eV": 0.54, "by_charge_with_fermi_level_at_valence_band_top_eV": {"0": 0.54}}, "rev-vdW-DF2": {"program": "VASP, shifted towards our DFT code", "charge": 0, "energy_eV": 0.51}, "agreement": {"on_the_sign": "they agree", "spread_eV": 0.04, "spread_as_percent_of_the_mean_size": 8}}, "explaining_quantities": {"about": "These are for the first supercell, and the charges that came out stable, except those whose energy is only an estimate. Each functional relaxes from the last one's structure, and stops once it's predicted to gain under 8 meV more (16 in r²SCAN, after its first step), so distances may be a few hundredths of an Å off its own minimum, or still the last one's. One k-point can split bonds that should be equal, by as much as 6% for a soft centre in a narrow gap, and so a splitting of that size doesn't show a real distortion. A guest's move off its site may be false too. Orbitals are Kohn–Sham ones at the supercell's one k-point, which misses the band edges, and count from that functional's own valence-band top with no correction for the cell's charge, so they aren't transition levels. The nearest atoms needn't all be bonded.", "host_band_edges_on_r²SCAN+rVV10's_structure_with_the_mean_potentials_aligned": {"r²SCAN+rVV10": {"valence_band_top_eV": 0.0, "conduction_band_bottom_eV": 1.42}, "HSE06": {"valence_band_top_eV": -0.26, "conduction_band_bottom_eV": 1.49}}, "host_static_permittivity_in_r²SCAN_principal_values": [11.5, 11.5, 11.5], "r²SCAN+rVV10": {"moments_and_shares": "within VASP's atomic spheres", "nearest_atoms_of_the_replaced_atom_Å": {"Al": [2.67, 2.67, 2.67, 2.67]}, "by_charge": {"0": {"no_atom_moved_in_this_functional": true, "nearest_atoms_Å": {"Al": [2.72, 2.72, 2.72, 2.72]}, "guest_off_its_site_Å": 0.0, "largest_move_of_a_host_atom_Å": 0.06, "the_cell's_moment_μB": 0, "highest_filled_orbital": {"eV": -0.08, "percent_on_the_guest": 8}, "lowest_empty_orbital": {"eV": 1.73, "percent_on_the_guest": 3}}}}, "HSE06": {"moments_and_shares": "Hirshfeld's and Voronoi's, in our DFT code", "nearest_atoms_of_the_replaced_atom_Å": {"Al": [2.67, 2.67, 2.67, 2.67]}, "by_charge": {"0": {"no_atom_moved_in_this_functional": true, "nearest_atoms_Å": {"Al": [2.72, 2.72, 2.72, 2.72]}, "guest_off_its_site_Å": 0.0, "largest_move_of_a_host_atom_Å": 0.06, "the_cell's_moment_μB": 0, "highest_filled_orbital": {"eV": -0.13, "percent_on_the_guest": 4}, "lowest_empty_orbital": {"eV": 2.08, "percent_on_the_guest": 1}}}}, "DD-RSH-CAM": {"moments_and_shares": "Hirshfeld's and Voronoi's, in our DFT code", "nearest_atoms_of_the_replaced_atom_Å": {"Al": [2.67, 2.67, 2.67, 2.67]}, "by_charge": {"0": {"no_atom_moved_in_this_functional": true, "nearest_atoms_Å": {"Al": [2.72, 2.72, 2.72, 2.72]}, "guest_off_its_site_Å": 0.0, "largest_move_of_a_host_atom_Å": 0.06, "the_cell's_moment_μB": 0, "highest_filled_orbital": {"eV": -0.12, "percent_on_the_guest": 4}, "lowest_empty_orbital": {"eV": 2.11, "percent_on_the_guest": 1}}}}}, "structure": {"host": {"relaxed_in": "r²SCAN+rVV10", "relaxed_by": "our DFT code", "cell": {"a": 6.158}, "sites": [["Al", "4a", 0, 0, 0], ["Sb", "4c", 0.25, 0.25, 0.25]], "starting_structure": "a measured one from the Crystallography Open Database"}, "defect_in_r²SCAN+rVV10": {"supercell_vectors_Å": [[9.237, 0.0, -9.237], [0.0, 9.237, -9.237], [9.237, 9.237, 0.0]], "the_16_nearest_atoms_from_the_guest_by_charge_Å": {"0": [["Al", 1.57, 1.57, -1.57], ["Al", -1.57, 1.57, 1.57], ["Al", -1.57, -1.57, -1.57], ["Al", 1.57, -1.57, 1.57], ["Sb", -3.09, -3.08, 0.0], ["Sb", 0.0, -3.08, 3.09], ["Sb", 3.08, -3.08, 0.0], ["Sb", 3.08, 0.0, -3.09], ["Sb", 0.0, 3.09, 3.08], ["Sb", -3.09, 0.01, -3.09], ["Sb", 0.0, -3.09, -3.09], ["Sb", 3.09, 0.01, 3.09], ["Sb", 3.09, 3.09, 0.0], ["Sb", -3.09, 0.0, 3.09], ["Sb", -3.09, 3.09, -0.01], ["Sb", 0.0, 3.09, -3.09]]}}}, "notes": {"on all the methods": ["Charges from +2 to −2 were calculated, in a supercell of 54 atoms whose images lie 13.1 Å apart. There, at one mean-value k-point, away from Γ, VASP relaxed 18 defect structures with PBEsol, and then, with r²SCAN+rVV10, the best at each charge that the defect held. A relaxation stops, often at its first step in the second functional, once it is predicted to gain under 4 meV more in the first or 8 meV in the second (16 after its first step), and that gain is counted. One that runs out of steps may have up to 50 meV left. The size correction (after Kumagai and Oba) uses a static permittivity of 11.5. Of the structures in PBEsol, 4 began from random distortions, at a charge of 0. Where PBEsol left other forms near the best there, the lowest few were relaxed in r²SCAN+rVV10 too. That stage found no clearly lower state that is counted.", "At a charge of 0, it has 4 Al at 2.72 Å, where Sb had 4 Al at 2.67 Å.", "Spin–orbit coupling is left out, and could move a level in the 6p shell of Bi by half an eV or more, though hardly one in its 6s shell.", "An electron that might trap itself beside it wasn't sought.", "Only the nearest neighbours are listed, so longer bonds may be left out.", "Every value leaves out spin–orbit coupling, which in r²SCAN+rVV10 narrows the host's gap by 0.21 eV (14%).", "The host was relaxed with its symmetry kept. On a coarser k-mesh that both codes took, VASP's gap with the supercell's PAW files differs from our DFT code's in HSE06 by +0.052 eV (+3.0%), and in DD-RSH-CAM by +0.204 eV (+11.4%). The conduction-band bottom is set by our DFT code's gap, so depths below it from VASP's cells would change by as much against VASP's own.", "DD-RSH-CAM's share of exact exchange comes from the electronic permittivity in r²SCAN, and wasn't made self-consistent. Fitted to the screening in the random-phase approximation on r²SCAN's bands, its inverse range is 1.14 Å⁻¹.", "The search can still miss a lower structure. In 91 settled defects of a random sample, twelve further random starting structures at each charge that they held lowered the least energy at some Fermi level by over 0.1 eV in 11, in r²SCAN's first supercell. The median of those falls was 0.4 eV (17% of the gap), and the largest 1.9 eV. Counting unstable charges too, 27 of 424 states fell by over 0.1 eV. This record's values include no such further random structures.", "To scale any error here, 0.1 eV is 5.7% of this crystal's gap in HSE06. The tests and other runs of ours that the methods' notes cite mostly used earlier builds of the programs."], "on r²SCAN+rVV10": ["Aligned by the mean electrostatic potential, HSE06's valence-band top lies 0.26 eV below r²SCAN+rVV10's, and its conduction-band bottom 0.07 eV above r²SCAN+rVV10's, whose gap is 1.42 eV with the supercell's settings. Unless it is said below, a deep level stays put while those edges move, so its depth changes by that edge's shift.", "With r²SCAN+rVV10, VASP also relaxed the states that are stable or nearly so in a larger supercell, of 128 atoms whose images lie 17.4 Å apart, and corrected them likewise. That changed their energies by −0.01 eV at 0. In that cell they and the perfect crystal were last relaxed with four k-points in place of one, which by itself changed their energies by up to 0.01 eV. The results include those changes, while the structures are the first cell's. Any other charge takes the change of the nearest one that was repeated. Counting from the valence-band top, the first cell alone gave no level in the gap.", "The defect is neutral at every Fermi level, with no level in the gap.", "The chemical potentials rest on energies at 0 K in r²SCAN+rVV10, by our DFT code, of the elements, the host and any competing phases, each relaxed within its symmetry and searched for lower magnetic states in small cells. Those phases were picked from lists of known and predicted crystals by earlier calculations and learned potentials' estimates, so one may have been missed. Unmeasured cells that seem to be only the host with a little of the guest weren't counted."], "on HSE06": ["Our DFT code then relaxed the perfect cell and one of the defect's structures in HSE06, on the same lattice but without dispersion forces. The perfect cell's atoms hardly moved. The valence-band top is the perfect cell's highest level, moved by HSE06's step from its k-point to the true top, and the gap of 1.8 eV is HSE06's by our DFT code.", "At each structure's end our DFT code searched for a lower electronic state, with the net spin free. The atoms were held in that search, so it can miss a state that is lower only once they have moved. For the states that count it found none more than 0.03 eV lower.", "With r²SCAN+rVV10, VASP also relaxed the states that are stable or nearly so in a larger supercell, of 128 atoms whose images lie 17.4 Å apart, and corrected them likewise. That changed their energies by −0.01 eV at 0. In that cell they and the perfect crystal were last relaxed with four k-points in place of one, which by itself changed their energies by up to 0.01 eV. HSE06 wasn't run in that cell, and its energies at those charges are given the same changes. Any other charge takes the change of the nearest one that was repeated.", "The defect is neutral at every Fermi level, with no level found in the gap. No positive state was found to be stable in the gap. No negative state was found to be stable in the gap.", "Counting from the valence-band top, the study from r²SCAN+rVV10's energies, in the same gap, has no level in the gap.", "The defect's own relaxation in HSE06 gained 0.00 eV at 0."], "on DD-RSH-CAM": ["Our DFT code then relaxed the perfect cell and one of the defect's structures in DD-RSH-CAM, on the same lattice but without dispersion forces. The perfect cell's atoms hardly moved. The valence-band top is the perfect cell's highest level, moved by DD-RSH-CAM's step from its k-point to the true top, and the gap of 1.8 eV is DD-RSH-CAM's by our DFT code. DD-RSH-CAM's share of exact exchange falls from 100% at short range to 10% at long range, which is the inverse of the crystal's electronic permittivity, and is half way between at 0.4 Å.", "At each structure's end our DFT code searched for a lower electronic state, with the net spin free. The atoms were held in that search, so it can miss a state that is lower only once they have moved. For the states that count it found none more than 0.03 eV lower.", "With r²SCAN+rVV10, VASP also relaxed the states that are stable or nearly so in a larger supercell, of 128 atoms whose images lie 17.4 Å apart, and corrected them likewise. That changed their energies by −0.01 eV at 0. In that cell they and the perfect crystal were last relaxed with four k-points in place of one, which by itself changed their energies by up to 0.01 eV. DD-RSH-CAM wasn't run in that cell, and its energies at those charges are given the same changes. Any other charge takes the change of the nearest one that was repeated.", "The defect is neutral at every Fermi level, with no level found in the gap. No positive state was found to be stable in the gap. No negative state was found to be stable in the gap.", "Counting from the valence-band top, the study from r²SCAN+rVV10's energies, in HSE06's gap of 1.8 eV, has no level in the gap.", "The defect's own relaxation in DD-RSH-CAM gained 0.00 eV at 0."]}, "run_times": ["HSE06 single point, with a search for lower states, in our DFT code (54 atoms): 125 s on 8 vCPUs (AMD EPYC).", "HSE06 relaxation, with a search for lower states, in our DFT code, 2 runs (54 atoms): 87 to 231 s each on 8 vCPUs (AMD EPYC).", "HSE06 band edges of the host in our DFT code (2 atoms): 5 s on 16 vCPUs (AMD EPYC).", "DD-RSH-CAM single point, with a search for lower states, in our DFT code (54 atoms): 146 s on 8 vCPUs (AMD EPYC).", "DD-RSH-CAM relaxation, with a search for lower states, in our DFT code, 2 runs (54 atoms): 109 to 244 s each on 8 vCPUs (AMD EPYC, Intel Xeon).", "DD-RSH-CAM band edges of the host in our DFT code (2 atoms): 6 s on 16 vCPUs (AMD EPYC).", "HSE06 single point of a reference in our DFT code, 2 runs (2 atoms): 16 to 18 s each on 8 vCPUs (AMD EPYC).", "r²SCAN+rVV10 single point, with a search for lower states, in our DFT code, 2 runs (54 atoms): 78 to 109 s each on 8 vCPUs (Intel Xeon).", "r²SCAN+rVV10 single point of a reference in our DFT code, 2 runs (2 atoms): 6 s each on 8 vCPUs (Intel Xeon)."]}